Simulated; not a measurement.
{"formula": "FrFeI3", "space_group": "C2/c", "property": "orbital make-up of the electronic states", "method": {"name": "r²SCAN+U+rVV10 (U = 2.5 eV on Fe), with Löwdin's projections of the states", "program": "our DFT code", "known_error": "In our tests on eleven compounds of Cr to Ni, VASP's U, which acts on other orbitals than our DFT code's, gave the d states 1 to 9 points more of the valence edge, in one made the lowest empty state another band's, and moved the d states' centre up by up to 0.4 eV and the anion's p down by up to 0.6 in the five where those were compared, while another choice of orbitals often changes a share by 10 to 60% of itself."}, "notes": ["Our DFT code projects the states on free atoms' orbitals, made orthogonal by Löwdin's method, and our own script averages over energy, so counts and shares are approximate.", "A shell's centre is the mean energy of the middle 80% of its filled states, over all its element's atoms, and its marks are the means around their 10% and 90% points. Its count includes its share of the bonds, so a formally empty shell has one too.", "Energies are from the valence-band top, and states are counted down to −12 eV, or −17 for I 5p. A shell may have gaps between its marks, so its centre is a mean and needn't be a level. Weight in a distant band can pull a mark far out, and the centre too.", "The U lowers the filled states of the shell that it acts on and raises the empty ones, so these figures depend on its size.", "The shares of the highest filled and the lowest empty state are means over any states that are degenerate with them. Those within 0.3 eV can differ, since a flatter band nearby can outweigh that state.", "The rest of the states lies in shells that aren't named, such as most elements' outer s, or in no orbital, as between the atoms. Most metals' empty p shells aren't projected on, so their neighbours' counts and shares take in part of that weight.", "These states are calculated without spin–orbit coupling, which would split I 5p.", "The remaining notes are on the crystal's structure and ground state.", "Nearly all the compounds of Fr from which the hull is built are copies of like elements' compounds, so a missing competing phase is likelier than usual.", "In our tests on five chlorides and bromides, the gap in r²SCAN with a U was up to 1.5 eV too narrow.", "With spin–orbit coupling a gap in r²SCAN+U+rVV10 is usually too narrow, so it needn't be nearer the real one than the gap without.", "r²SCAN+U+rVV10 can choose the wrong magnetic order, or give one to a crystal that really has none.", "With a U, an order of the d orbitals can distort a crystal far more than it really does."], "caution": "The crystal's structure or ground state is in some doubt; see the notes after the results.", "values": {"filled_shells": {"Fe 3d": {"electrons_per_atom": 6.3, "centre_eV": -3.88, "lower_mark_eV": -5.1, "upper_mark_eV": -0.7}, "I 5p": {"electrons_per_atom": 5.6, "centre_eV": -1.47, "lower_mark_eV": -3.3, "upper_mark_eV": -0.3}}, "shares_within_0.3_eV_of_the_valence_band_top_percent": {"I 5p": 88, "Fe 3d": 11, "the rest": 1}, "shares_within_0.3_eV_of_the_conduction_band_bottom_percent": {"Fe 3d": 81, "I 5p": 14, "the rest": 5}, "shares_of_the_highest_filled_state_percent": {"I 5p": 100}, "shares_of_the_lowest_empty_state_percent": {"Fe 3d": 83, "I 5p": 11, "the rest": 6}}, "structure": {"cell": {"a": 8.128, "b": 14.177, "c": 6.817, "beta": 90.3}, "sites": [["Fr", "4e", 0, 0.3318, 0.25], ["Fe", "4a", 0, 0, 0], ["I", "4e", 0, 0.8366, 0.25], ["I", "8f", 0.2444, 0.0804, 0.2426]], "relaxed_in": "r²SCAN+U+rVV10 (U = 2.5 eV on Fe)", "starting_structure": "a guess, made by putting other elements into another crystal's structure, with its cell estimated from like compounds, by learned potentials and a fit to DFT's volumes"}, "ground_state": {"method": "r²SCAN+U+rVV10", "program": "our DFT code", "energy_above_hull_meV_per_atom": 0, "magnetic_order": "antiferromagnetic"}, "notes_on_the_results": {"notes": ["The remaining notes are on the crystal's structure and ground state.", "The crystal's relaxation began in space group P6_3/mmc with 10 atoms in the primitive cell, and didn't keep that symmetry.", "The electrons with a U may settle in several states, and this is the lowest that a search found in this cell.", "The ground state's band edges weren't searched for again with spin–orbit coupling, so its gap with that may be too wide."]}, "run_times": {"this_property": ["Our DFT code, r²SCAN+U+rVV10 single point with density of states (20 atoms, 36 k-points, 224-point k-mesh for the density of states, spin-polarised): 5.5 min on 16 vCPUs (Intel Xeon)."]}}